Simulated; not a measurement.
{"formula": "Ta6NbRu3", "space_group": "P2_1/m", "property": "plasma frequency and Fermi velocity", "method": {"name": "r²SCAN", "program": "The DFT code and BoltzTraP2 26.3.1", "known_error": "In our tests on 28 metals, its plasma frequencies missed the measured ones by 13% in the median and were mostly too high, most of all in the magnets Fe and FeSn, at 1.7 and 2.6 times the measured."}, "notes": ["The sums over the Fermi surface are at 300 K, without spin–orbit coupling. The plasma frequency is Drude's, unscreened. All electrons are taken to have one mean free path λ, which isn't calculated. Correlations that make electrons heavier are left out."], "caution": "Some of these results are doubtful; see the notes after them.", "structure": {"cell": {"a": 7.904, "b": 4.523, "c": 9.588, "beta": 105.47}, "sites": [["Ta", "2e", 0.0491, 0.25, 0.4009], ["Ta", "2e", 0.2452, 0.25, 0.9994], ["Ta", "2e", 0.3476, 0.25, 0.3028], ["Ta", "2e", 0.4463, 0.25, 0.5991], ["Ta", "2e", 0.6549, 0.25, 0.2024], ["Ta", "2e", 0.8532, 0.25, 0.7986], ["Nb", "2e", 0.5491, 0.25, 0.8977], ["Ru", "2e", 0.143, 0.25, 0.6975], ["Ru", "2e", 0.7581, 0.25, 0.4973], ["Ru", "2e", 0.9512, 0.25, 0.1018]], "relaxed_in": "r²SCAN", "starting_structure": "a calculated one from the Alexandria database"}, "values": {"plasma_frequency_eV": 3.91, "rms_fermi_velocity_1e5_m_per_s": 4.48, "resistivity_times_mean_free_path_1e-16_ohm_m2": 15.7, "lowest_plasma_frequency_eV": 3.66, "highest_plasma_frequency_eV": 4.27, "resistivity_times_mean_free_path_along_best_axis_1e-16_ohm_m2": 13.4, "resistivity_times_mean_free_path_along_worst_axis_1e-16_ohm_m2": 18.3}, "ground_state": {"method": "r²SCAN", "program": "dft", "energy_above_hull_meV_per_atom": 24, "magnetic_order": "none"}, "notes_on_the_results": {"notes": ["The plasma frequency is 4.27 eV at 10° from [10−1], 3.76 along b and 3.66 at 21° from [101], with a root mean square of 3.91. On their own k-mesh, these sums have 0.48 states per eV and atom at the Fermi level.", "The resistivity times λ is 13.4 × 10⁻¹⁶ Ω m² at 16° from c, 16.4 along b and 18.3 at 16° from the normal to the bc plane, with a harmonic mean of 15.7.", "A check of the slopes at some points suggests that the interpolation makes the plasma frequency about 4% too low."]}, "run_times": {"this_property": ["r²SCAN single point with band energies, 29 runs (20 atoms, 140 k-points): from 11 s (bands at 64 k-points) to 2.2 min (bands at 320 k-points) on 16 vCPUs, summing to 29 min.", "BoltzTraP2, band interpolation and Boltzmann transport, 4 runs (20 atoms): from 2 s (10 bands, 64 irreducible k-points) to 8 s (10 bands, 1,280 irreducible k-points) on 4 vCPUs (AMD EPYC), summing to 16 s.", "BoltzTraP2, band interpolation and Boltzmann transport, 2 runs (20 atoms, 11 bands): 27 s (3,435 irreducible k-points) and 3.6 min (9,660 irreducible k-points) on 32 vCPUs (AMD EPYC).", "Together these used 10 vCPU-hours."]}}